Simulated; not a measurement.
{"formula": "CaCrFeC2", "space_group": "I-4m2", "property": "altermagnetism and spin splitting", "method": {"name": "r²SCAN", "program": "dft", "known_error": "Its classing of a given order agreed with a second analysis for all 137 antiferromagnets in our tests, so it is as sure as the calculated order and structure."}, "notes": ["The remaining notes are on the crystal's structure and ground state.", "r²SCAN puts the magnetic metals Cr, Fe and Co too low in energy beside many of their compounds, so one that has been made can seem unstable, most of all where that element is among its competing phases.", "r²SCAN can give a metal moments that are too large, or that the real one lacks, and can choose the wrong order."], "values": {"is_altermagnet": false, "largest_spin_moment_within_a_sphere_μB": 1.47}, "structure": {"cell": {"a": 3.502, "c": 10.18}, "sites": [["Ca", "2a", 0, 0, 0], ["Cr", "2c", 0, 0.5, 0.25], ["Fe", "2d", 0, 0.5, 0.75], ["C", "4e", 0, 0, 0.3354]], "relaxed_in": "r²SCAN", "starting_structure": "a calculated one from the Alexandria database"}, "ground_state": {"method": "r²SCAN", "program": "dft", "energy_above_hull_meV_per_atom": 130, "magnetic_order": "antiferromagnetic"}, "notes_on_the_results": {"notes": ["In the calculated order, spins are parallel out to 4.95 Å, and opposed in all of the Cr–Fe pairs at 5.09 Å and in none at 5.54 Å. The real crystal's pattern can be another.", "It isn't an altermagnet, since a translation takes one spin's atoms to the other's, which makes the two spins' bands the same at every k-point. None of the orders that were searched is one."]}}